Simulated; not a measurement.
{"series": "ZrO2 with 1 X on cation sites, 1 Sc on cation sites and 1 anion vacancy, in a cell of 32 formula units, stress-free", "what_changes": "the element X", "about": "These values are gathered from the members' own records, and the series may have further members that aren't given here. A pair of members is compared in the methods that have both. The methods disagree on it if two put it in opposite orders, each by more than any stated margin, and it's otherwise too close to tell if one is within that margin. Signs are counted likewise. A percentage is null where the mean size is within the margin. Agreement between methods doesn't show that they're right.", "quantities": [{"quantity": "the monoclinic (P2₁/c) phase's energy over the polar phase's, in meV per formula unit", "methods_and_checks": ["DFT, from structures that the learned potential PET-MAD proposed. Each semilocal functional has its own relaxations, and any other method is a single point on those of r²SCAN+rVV10. The nearest checks against measurements follow, for r²SCAN+rVV10. The tetragonal phase's energy over the monoclinic's at 0 K, against the heats of that change in hot HfO2 and ZrO2: 28% too high on 2 values (mark 30%); the change is 98% off. This missed our marks. Whether the dopants with which one lab found a high remanent polarisation (Y, La, Sr, Ba, Nd, Sm and Er) favour polar over monoclinic HfO2, at 6.25%, more than those with a low one (Al, Ga, In, Mg, Co and Ni): 42 of 42 pairs go the right way. This met our marks. The order within either group wasn't tested. Which way HfO2's phases move with more Y, Sr, Ba, Mg or Ce, against experiment: 5 of 6 go the right way. This met our marks. The wrong one is Mg's."], "members": [{"member": "La", "r²SCAN+rVV10": -21.1, "r²SCAN": -37.0, "PBEsol": -38.4, "LDA": -24.9, "HSE06": -48.9}, {"member": "Al", "r²SCAN+rVV10": -33.4, "r²SCAN": -48.3, "PBEsol": -50.9, "LDA": -37.5, "HSE06": -60.3}, {"member": "Y", "r²SCAN+rVV10": -31.3, "r²SCAN": -46.3, "PBEsol": -48.2, "LDA": -35.5, "HSE06": -58.4}, {"member": "Gd", "r²SCAN+rVV10": -29.9, "r²SCAN": -44.7, "PBEsol": -46.8, "LDA": -34.2, "HSE06": -56.1}, {"member": "Ga", "r²SCAN+rVV10": -31.5, "r²SCAN": -46.5, "PBEsol": -49.1, "LDA": -35.6, "HSE06": -58.5}], "agreement": {"margin": 2.0, "all methods": {"on_each_member's_sign": {"agree": 5, "disagree": 0}, "on_each_pair's_order": {"agree": 5, "disagree": 0, "too_close_to_tell": 5}}, "r²SCAN against r²SCAN+rVV10": {"on_each_member's_sign": {"agree": 5, "disagree": 0}, "on_each_pair's_order": {"agree": 5, "disagree": 0, "too_close_to_tell": 5}, "mean_difference": -15.1, "mean_absolute_difference_as_percent_of_the_mean_size": 51.4, "mean_absolute_difference_in_changes_between_members_as_percent_of_their_mean_size": 8.8}, "PBEsol against r²SCAN+rVV10": {"on_each_member's_sign": {"agree": 5, "disagree": 0}, "on_each_pair's_order": {"agree": 6, "disagree": 0, "too_close_to_tell": 4}, "mean_difference": -17.2, "mean_absolute_difference_as_percent_of_the_mean_size": 58.6, "mean_absolute_difference_in_changes_between_members_as_percent_of_their_mean_size": 7.6}, "LDA against r²SCAN+rVV10": {"on_each_member's_sign": {"agree": 5, "disagree": 0}, "on_each_pair's_order": {"agree": 5, "disagree": 0, "too_close_to_tell": 5}, "mean_difference": -4.1, "mean_absolute_difference_as_percent_of_the_mean_size": 13.9, "mean_absolute_difference_in_changes_between_members_as_percent_of_their_mean_size": 4.2}, "HSE06 against r²SCAN+rVV10": {"on_each_member's_sign": {"agree": 5, "disagree": 0}, "on_each_pair's_order": {"agree": 5, "disagree": 0, "too_close_to_tell": 5}, "mean_difference": -27.0, "mean_absolute_difference_as_percent_of_the_mean_size": 91.7, "mean_absolute_difference_in_changes_between_members_as_percent_of_their_mean_size": 13.0}}}, {"quantity": "the tetragonal (P4₂/nmc) phase's energy over the polar phase's, in meV per formula unit", "methods_and_checks": ["DFT, from structures that the learned potential PET-MAD proposed. Each semilocal functional has its own relaxations, and any other method is a single point on those of r²SCAN+rVV10. The nearest checks against measurements follow, for r²SCAN+rVV10. The tetragonal phase's energy over the monoclinic's at 0 K, against the heats of that change in hot HfO2 and ZrO2: 28% too high on 2 values (mark 30%); the change is 98% off. This missed our marks. Whether the dopants with which one lab found a high remanent polarisation (Y, La, Sr, Ba, Nd, Sm and Er) favour polar over monoclinic HfO2, at 6.25%, more than those with a low one (Al, Ga, In, Mg, Co and Ni): 42 of 42 pairs go the right way. This met our marks. The order within either group wasn't tested. Which way HfO2's phases move with more Y, Sr, Ba, Mg or Ce, against experiment: 5 of 6 go the right way. This met our marks. The wrong one is Mg's."], "members": [{"member": "La", "r²SCAN+rVV10": 7.3, "r²SCAN": 9.9, "PBEsol": 4.8, "LDA": -11.1, "HSE06": 9.2}, {"member": "Al", "r²SCAN+rVV10": 0.9, "r²SCAN": 5.8, "PBEsol": 1.7, "LDA": -15.6, "HSE06": 6.9}, {"member": "Y", "r²SCAN+rVV10": 0.9, "r²SCAN": 7.2, "PBEsol": 2.1, "LDA": -17.4, "HSE06": 8.2}, {"member": "Gd", "r²SCAN+rVV10": -1.1, "r²SCAN": 5.1, "PBEsol": 0.3, "LDA": -18.8, "HSE06": 5.9}, {"member": "Ga", "r²SCAN+rVV10": 2.0, "r²SCAN": 7.3, "PBEsol": 2.5, "LDA": -15.4, "HSE06": 8.7}], "agreement": {"margin": 2.0, "all methods": {"on_each_member's_sign": {"agree": 0, "disagree": 5}, "on_each_pair's_order": {"agree": 3, "disagree": 0, "too_close_to_tell": 7}}, "r²SCAN against r²SCAN+rVV10": {"on_each_member's_sign": {"agree": 1, "disagree": 0, "too_close_to_tell": 4}, "on_each_pair's_order": {"agree": 5, "disagree": 0, "too_close_to_tell": 5}, "mean_difference": 5.06, "mean_absolute_difference_as_percent_of_the_mean_size": 207.4, "mean_absolute_difference_in_changes_between_members_as_percent_of_their_mean_size": 48.6}, "PBEsol against r²SCAN+rVV10": {"on_each_member's_sign": {"agree": 1, "disagree": 0, "too_close_to_tell": 4}, "on_each_pair's_order": {"agree": 5, "disagree": 0, "too_close_to_tell": 5}, "mean_difference": 0.28, "mean_absolute_difference_as_percent_of_the_mean_size": 52.5, "mean_absolute_difference_in_changes_between_members_as_percent_of_their_mean_size": 47.5}, "LDA against r²SCAN+rVV10": {"on_each_member's_sign": {"agree": 0, "disagree": 1, "too_close_to_tell": 4}, "on_each_pair's_order": {"agree": 5, "disagree": 0, "too_close_to_tell": 5}, "mean_difference": -17.7, "mean_absolute_difference_as_percent_of_the_mean_size": 723.8, "mean_absolute_difference_in_changes_between_members_as_percent_of_their_mean_size": 26.3}, "HSE06 against r²SCAN+rVV10": {"on_each_member's_sign": {"agree": 1, "disagree": 0, "too_close_to_tell": 4}, "on_each_pair's_order": {"agree": 3, "disagree": 0, "too_close_to_tell": 7}, "mean_difference": 5.78, "mean_absolute_difference_as_percent_of_the_mean_size": 236.9, "mean_absolute_difference_in_changes_between_members_as_percent_of_their_mean_size": 65.9}}}, {"quantity": "the polar phase's gap, in eV", "methods_and_checks": ["DFT, from structures that the learned potential PET-MAD proposed. Each semilocal functional has its own relaxations, and any other method is a single point on those of r²SCAN+rVV10. The gap counts a defect's level. The nearest checks against measurements follow. The HSE06 gap, against a film of Hf0.5Zr0.5O2: 6% too high on 1 value (mark 10%). This met our marks."], "members": [{"member": "La", "r²SCAN+rVV10": 3.8, "r²SCAN": 3.83, "PBEsol": 3.35, "LDA": 3.33, "HSE06": 4.85}, {"member": "Al", "r²SCAN+rVV10": 3.99, "r²SCAN": 4.01, "PBEsol": 3.54, "LDA": 3.54, "HSE06": 5.09}, {"member": "Y", "r²SCAN+rVV10": 3.8, "r²SCAN": 3.87, "PBEsol": 3.42, "LDA": 3.38, "HSE06": 4.94}, {"member": "Gd", "r²SCAN+rVV10": 3.8, "r²SCAN": 3.87, "PBEsol": 3.42, "LDA": 3.38, "HSE06": 4.94}, {"member": "Ga", "r²SCAN+rVV10": 3.96, "r²SCAN": 3.99, "PBEsol": 3.52, "LDA": 3.53, "HSE06": 5.07}], "agreement": {"margin": 0.03, "all methods": {"on_each_member's_sign": {"agree": 5, "disagree": 0}, "on_each_pair's_order": {"agree": 6, "disagree": 0, "too_close_to_tell": 4}}, "r²SCAN against r²SCAN+rVV10": {"on_each_member's_sign": {"agree": 5, "disagree": 0}, "on_each_pair's_order": {"agree": 6, "disagree": 0, "too_close_to_tell": 4}, "mean_difference": 0.044, "mean_absolute_difference_as_percent_of_the_mean_size": 1.1, "mean_absolute_difference_in_changes_between_members_as_percent_of_their_mean_size": 25.9}, "PBEsol against r²SCAN+rVV10": {"on_each_member's_sign": {"agree": 5, "disagree": 0}, "on_each_pair's_order": {"agree": 6, "disagree": 0, "too_close_to_tell": 4}, "mean_difference": -0.42, "mean_absolute_difference_as_percent_of_the_mean_size": 10.9, "mean_absolute_difference_in_changes_between_members_as_percent_of_their_mean_size": 38.9}, "LDA against r²SCAN+rVV10": {"on_each_member's_sign": {"agree": 5, "disagree": 0}, "on_each_pair's_order": {"agree": 6, "disagree": 0, "too_close_to_tell": 4}, "mean_difference": -0.438, "mean_absolute_difference_as_percent_of_the_mean_size": 11.3, "mean_absolute_difference_in_changes_between_members_as_percent_of_their_mean_size": 24.1}, "HSE06 against r²SCAN+rVV10": {"on_each_member's_sign": {"agree": 5, "disagree": 0}, "on_each_pair's_order": {"agree": 6, "disagree": 0, "too_close_to_tell": 4}, "mean_difference": 1.11, "mean_absolute_difference_as_percent_of_the_mean_size": 28.6, "mean_absolute_difference_in_changes_between_members_as_percent_of_their_mean_size": 40.7}}}, {"quantity": "the barrier to uniform reversal by the tetragonal structure, in meV per formula unit", "methods_and_checks": ["DFT, from structures that the learned potential PET-MAD proposed. Each semilocal functional has its own relaxations, and any other method is a single point on those of r²SCAN+rVV10. A barrier is its top over the starting state, so it leaves out the larger climb from any lower structure on the way. Barriers have no measured values. The nearest checks against measurements follow, for r²SCAN+rVV10. The steepest slope of a uniform reversal's energy against its polarisation, on the route where it's least, against the coercive fields along c of (111) HfO2 films with Ce, Y or Zr: 7.7 times as large on 5 values (mark 50%). This missed our marks. Films switch by nuclei and moving walls."], "members": [{"member": "La", "r²SCAN+rVV10": 36.0, "r²SCAN": 33.8, "PBEsol": 33.2, "LDA": 31.5, "HSE06": 32.0}, {"member": "Al", "r²SCAN+rVV10": 40.3, "r²SCAN": 38.3, "PBEsol": 39.2, "LDA": 40.0, "HSE06": 37.7}, {"member": "Y", "r²SCAN+rVV10": 31.2, "r²SCAN": 31.4, "PBEsol": 31.0, "LDA": 26.8, "HSE06": 31.5}, {"member": "Gd", "r²SCAN+rVV10": 31.6, "r²SCAN": 31.8, "PBEsol": 31.3, "LDA": 27.0, "HSE06": 31.9}, {"member": "Ga", "r²SCAN+rVV10": 38.6, "r²SCAN": 36.4, "PBEsol": 37.9, "LDA": 38.5, "HSE06": 35.9}], "agreement": {"margin": 2.0, "all methods": {"on_each_member's_sign": {"agree": 5, "disagree": 0}, "on_each_pair's_order": {"agree": 6, "disagree": 0, "too_close_to_tell": 4}}, "r²SCAN against r²SCAN+rVV10": {"on_each_member's_sign": {"agree": 5, "disagree": 0}, "on_each_pair's_order": {"agree": 7, "disagree": 0, "too_close_to_tell": 3}, "mean_difference": -1.2, "mean_absolute_difference_as_percent_of_the_mean_size": 3.8, "mean_absolute_difference_in_changes_between_members_as_percent_of_their_mean_size": 28.6}, "PBEsol against r²SCAN+rVV10": {"on_each_member's_sign": {"agree": 5, "disagree": 0}, "on_each_pair's_order": {"agree": 7, "disagree": 0, "too_close_to_tell": 3}, "mean_difference": -1.02, "mean_absolute_difference_as_percent_of_the_mean_size": 2.9, "mean_absolute_difference_in_changes_between_members_as_percent_of_their_mean_size": 23.8}, "LDA against r²SCAN+rVV10": {"on_each_member's_sign": {"agree": 5, "disagree": 0}, "on_each_pair's_order": {"agree": 8, "disagree": 0, "too_close_to_tell": 2}, "mean_difference": -2.78, "mean_absolute_difference_as_percent_of_the_mean_size": 7.8, "mean_absolute_difference_in_changes_between_members_as_percent_of_their_mean_size": 52.4}, "HSE06 against r²SCAN+rVV10": {"on_each_member's_sign": {"agree": 5, "disagree": 0}, "on_each_pair's_order": {"agree": 6, "disagree": 0, "too_close_to_tell": 4}, "mean_difference": -1.74, "mean_absolute_difference_as_percent_of_the_mean_size": 5.6, "mean_absolute_difference_in_changes_between_members_as_percent_of_their_mean_size": 46.0}}}, {"quantity": "the barrier to uniform reversal across the cation planes, in meV per formula unit", "methods_and_checks": ["DFT, from structures that the learned potential PET-MAD proposed. Each semilocal functional has its own relaxations, and any other method is a single point on those of r²SCAN+rVV10. A barrier is its top over the starting state, so it leaves out the larger climb from any lower structure on the way. Barriers have no measured values. The nearest checks against measurements follow, for r²SCAN+rVV10. The steepest slope of a uniform reversal's energy against its polarisation, on the route where it's least, against the coercive fields along c of (111) HfO2 films with Ce, Y or Zr: 7.7 times as large on 5 values (mark 50%). This missed our marks. Films switch by nuclei and moving walls."], "members": [{"member": "La", "r²SCAN+rVV10": 124.5, "r²SCAN": 135.4, "PBEsol": 128.5, "LDA": 126.3, "HSE06": 154.6}, {"member": "Al", "r²SCAN+rVV10": 116.7, "r²SCAN": 128.7, "PBEsol": 119.9, "LDA": 116.5, "HSE06": 147.4}, {"member": "Y", "r²SCAN+rVV10": 133.0, "r²SCAN": 143.9, "PBEsol": 135.7, "LDA": 133.7, "HSE06": 163.5}, {"member": "Gd", "r²SCAN+rVV10": 131.8, "r²SCAN": 142.7, "PBEsol": 134.5, "LDA": 132.4, "HSE06": 162.2}, {"member": "Ga", "r²SCAN+rVV10": 119.6, "r²SCAN": 131.8, "PBEsol": 122.9, "LDA": 119.4, "HSE06": 151.1}], "agreement": {"margin": 2.0, "all methods": {"on_each_member's_sign": {"agree": 5, "disagree": 0}, "on_each_pair's_order": {"agree": 9, "disagree": 0, "too_close_to_tell": 1}}, "r²SCAN against r²SCAN+rVV10": {"on_each_member's_sign": {"agree": 5, "disagree": 0}, "on_each_pair's_order": {"agree": 9, "disagree": 0, "too_close_to_tell": 1}, "mean_difference": 11.4, "mean_absolute_difference_as_percent_of_the_mean_size": 9.1, "mean_absolute_difference_in_changes_between_members_as_percent_of_their_mean_size": 8.3}, "PBEsol against r²SCAN+rVV10": {"on_each_member's_sign": {"agree": 5, "disagree": 0}, "on_each_pair's_order": {"agree": 9, "disagree": 0, "too_close_to_tell": 1}, "mean_difference": 3.18, "mean_absolute_difference_as_percent_of_the_mean_size": 2.5, "mean_absolute_difference_in_changes_between_members_as_percent_of_their_mean_size": 7.1}, "LDA against r²SCAN+rVV10": {"on_each_member's_sign": {"agree": 5, "disagree": 0}, "on_each_pair's_order": {"agree": 9, "disagree": 0, "too_close_to_tell": 1}, "mean_difference": 0.54, "mean_absolute_difference_as_percent_of_the_mean_size": 0.6, "mean_absolute_difference_in_changes_between_members_as_percent_of_their_mean_size": 10.9}, "HSE06 against r²SCAN+rVV10": {"on_each_member's_sign": {"agree": 5, "disagree": 0}, "on_each_pair's_order": {"agree": 9, "disagree": 0, "too_close_to_tell": 1}, "mean_difference": 30.6, "mean_absolute_difference_as_percent_of_the_mean_size": 24.5, "mean_absolute_difference_in_changes_between_members_as_percent_of_their_mean_size": 6.9}}}, {"quantity": "the barrier on the lowest free path found, in meV per formula unit", "methods_and_checks": ["DFT, from structures that the learned potential PET-MAD proposed. Each semilocal functional has its own relaxations, and any other method is a single point on those of r²SCAN+rVV10. A barrier is its top over the starting state, so it leaves out the larger climb from any lower structure on the way. On a free path the rows of atoms needn't reverse in step, so its barrier depends on the cell's size. The main method is r²SCAN+rVV10. The other methods have only the saddle that is highest in the main one. Barriers have no measured values. The nearest checks against measurements follow, for r²SCAN+rVV10. The steepest slope of a uniform reversal's energy against its polarisation, on the route where it's least, against the coercive fields along c of (111) HfO2 films with Ce, Y or Zr: 7.7 times as large on 5 values (mark 50%). This missed our marks. Films switch by nuclei and moving walls."], "members": [{"member": "La", "note": "Its own record lists a doubt. In r²SCAN and PBEsol no saddle was found near the free path's top, so it has no value there.", "r²SCAN+rVV10": 30.9, "LDA": 24.7, "HSE06": 26.8}, {"member": "Al", "r²SCAN+rVV10": 29.7, "r²SCAN": 28.2, "PBEsol": 30.3, "LDA": 30.4, "HSE06": 27.8}, {"member": "Y", "r²SCAN+rVV10": 27.6, "r²SCAN": 28.2, "PBEsol": 27.3, "LDA": 22.9, "HSE06": 27.9}, {"member": "Gd", "r²SCAN+rVV10": 27.6, "r²SCAN": 28.1, "PBEsol": 27.1, "LDA": 22.7, "HSE06": 27.9}, {"member": "Ga", "r²SCAN+rVV10": 29.9, "r²SCAN": 28.6, "PBEsol": 29.9, "LDA": 29.8, "HSE06": 27.9}], "agreement": {"margin": 2.0, "all methods": {"on_each_member's_sign": {"agree": 5, "disagree": 0}, "on_each_pair's_order": {"agree": 0, "disagree": 0, "too_close_to_tell": 10}}, "LDA against r²SCAN+rVV10": {"on_each_member's_sign": {"agree": 5, "disagree": 0}, "on_each_pair's_order": {"agree": 4, "disagree": 0, "too_close_to_tell": 6}, "mean_difference": -3.04, "mean_absolute_difference_as_percent_of_the_mean_size": 11.4, "mean_absolute_difference_in_changes_between_members_as_percent_of_their_mean_size": null}, "HSE06 against r²SCAN+rVV10": {"on_each_member's_sign": {"agree": 5, "disagree": 0}, "on_each_pair's_order": {"agree": 0, "disagree": 0, "too_close_to_tell": 10}, "mean_difference": -1.48, "mean_absolute_difference_as_percent_of_the_mean_size": 5.9, "mean_absolute_difference_in_changes_between_members_as_percent_of_their_mean_size": null}, "r²SCAN against r²SCAN+rVV10": {"on_each_member's_sign": {"agree": 4, "disagree": 0}, "on_each_pair's_order": {"agree": 0, "disagree": 0, "too_close_to_tell": 6}, "mean_difference": -0.425, "mean_absolute_difference_as_percent_of_the_mean_size": 3.4, "mean_absolute_difference_in_changes_between_members_as_percent_of_their_mean_size": null}, "PBEsol against r²SCAN+rVV10": {"on_each_member's_sign": {"agree": 4, "disagree": 0}, "on_each_pair's_order": {"agree": 4, "disagree": 0, "too_close_to_tell": 2}, "mean_difference": -0.05, "mean_absolute_difference_as_percent_of_the_mean_size": 1.2, "mean_absolute_difference_in_changes_between_members_as_percent_of_their_mean_size": null}}}, {"quantity": "the polarisation that reverses by the tetragonal structure, in μC/cm²", "methods_and_checks": ["DFT, from structures that the learned potential PET-MAD proposed. Each semilocal functional has its own relaxations, and any other method is a single point on those of r²SCAN+rVV10. The nearest checks against measurements follow, for r²SCAN+rVV10. The polarisation by the tetragonal route, against spontaneous ones inferred from Y-doped HfO2 films: 12% off on 3 values (mark 20%). This met our marks. That polarisation, against √3 times the remanent one of (111) HfO2 films with Ce, Y or Zr: 2.1 times as large on 5 values (mark 20%); the changes are 46% off; 2 of 2 go the right way. This missed our marks. A remanent value counts only the part of a film that is polar and switches."], "members": [{"member": "La", "r²SCAN+rVV10": 48.1, "r²SCAN": 46.2, "PBEsol": 48.7, "LDA": 50.3}, {"member": "Al", "r²SCAN+rVV10": 46.6, "r²SCAN": 44.5, "PBEsol": 48.0, "LDA": 49.6}, {"member": "Y", "r²SCAN+rVV10": 49.2, "r²SCAN": 47.4, "PBEsol": 49.9, "LDA": 51.5}, {"member": "Gd", "r²SCAN+rVV10": 49.1, "r²SCAN": 47.3, "PBEsol": 49.8, "LDA": 51.5}, {"member": "Ga", "r²SCAN+rVV10": 46.8, "r²SCAN": 44.7, "PBEsol": 48.0, "LDA": 49.5}], "agreement": {"margin": 0.3, "all methods": {"on_each_member's_sign": {"agree": 5, "disagree": 0}, "on_each_pair's_order": {"agree": 8, "disagree": 0, "too_close_to_tell": 2}}, "r²SCAN against r²SCAN+rVV10": {"on_each_member's_sign": {"agree": 5, "disagree": 0}, "on_each_pair's_order": {"agree": 8, "disagree": 0, "too_close_to_tell": 2}, "mean_difference": -1.94, "mean_absolute_difference_as_percent_of_the_mean_size": 4.0, "mean_absolute_difference_in_changes_between_members_as_percent_of_their_mean_size": 12.0}, "PBEsol against r²SCAN+rVV10": {"on_each_member's_sign": {"agree": 5, "disagree": 0}, "on_each_pair's_order": {"agree": 8, "disagree": 0, "too_close_to_tell": 2}, "mean_difference": 0.92, "mean_absolute_difference_as_percent_of_the_mean_size": 1.9, "mean_absolute_difference_in_changes_between_members_as_percent_of_their_mean_size": 28.0}, "LDA against r²SCAN+rVV10": {"on_each_member's_sign": {"agree": 5, "disagree": 0}, "on_each_pair's_order": {"agree": 8, "disagree": 0, "too_close_to_tell": 2}, "mean_difference": 2.52, "mean_absolute_difference_as_percent_of_the_mean_size": 5.3, "mean_absolute_difference_in_changes_between_members_as_percent_of_their_mean_size": 26.7}}}, {"quantity": "the polarisation that reverses across the cation planes, in μC/cm²", "methods_and_checks": ["DFT, from structures that the learned potential PET-MAD proposed. Each semilocal functional has its own relaxations, and any other method is a single point on those of r²SCAN+rVV10. The nearest checks against measurements follow, for r²SCAN+rVV10. The polarisation by the tetragonal route, against spontaneous ones inferred from Y-doped HfO2 films: 12% off on 3 values (mark 20%). This met our marks. That polarisation, against √3 times the remanent one of (111) HfO2 films with Ce, Y or Zr: 2.1 times as large on 5 values (mark 20%); the changes are 46% off; 2 of 2 go the right way. This missed our marks. A remanent value counts only the part of a film that is polar and switches."], "members": [{"member": "La", "r²SCAN+rVV10": 65.3, "r²SCAN": 66.7, "PBEsol": 65.4, "LDA": 65.4}, {"member": "Al", "r²SCAN+rVV10": 68.3, "r²SCAN": 69.7, "PBEsol": 67.6, "LDA": 67.8}, {"member": "Y", "r²SCAN+rVV10": 66.3, "r²SCAN": 67.5, "PBEsol": 66.1, "LDA": 66.3}, {"member": "Gd", "r²SCAN+rVV10": 66.2, "r²SCAN": 67.4, "PBEsol": 66.1, "LDA": 66.2}, {"member": "Ga", "r²SCAN+rVV10": 68.0, "r²SCAN": 69.3, "PBEsol": 67.5, "LDA": 67.9}], "agreement": {"margin": 0.3, "all methods": {"on_each_member's_sign": {"agree": 5, "disagree": 0}, "on_each_pair's_order": {"agree": 8, "disagree": 0, "too_close_to_tell": 2}}, "r²SCAN against r²SCAN+rVV10": {"on_each_member's_sign": {"agree": 5, "disagree": 0}, "on_each_pair's_order": {"agree": 8, "disagree": 0, "too_close_to_tell": 2}, "mean_difference": 1.3, "mean_absolute_difference_as_percent_of_the_mean_size": 1.9, "mean_absolute_difference_in_changes_between_members_as_percent_of_their_mean_size": 7.7}, "PBEsol against r²SCAN+rVV10": {"on_each_member's_sign": {"agree": 5, "disagree": 0}, "on_each_pair's_order": {"agree": 8, "disagree": 0, "too_close_to_tell": 2}, "mean_difference": -0.28, "mean_absolute_difference_as_percent_of_the_mean_size": 0.5, "mean_absolute_difference_in_changes_between_members_as_percent_of_their_mean_size": 25.6}, "LDA against r²SCAN+rVV10": {"on_each_member's_sign": {"agree": 5, "disagree": 0}, "on_each_pair's_order": {"agree": 8, "disagree": 0, "too_close_to_tell": 2}, "mean_difference": -0.1, "mean_absolute_difference_as_percent_of_the_mean_size": 0.2, "mean_absolute_difference_in_changes_between_members_as_percent_of_their_mean_size": 16.7}}}]}